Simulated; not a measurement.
{"formula": "IrAsTe", "space_group": "P2_13", "property": "large polarons", "method": {"name": "r²SCAN, by Fröhlich's model and Feynman's solution of it, from the band masses, the Born charges and the vibrations at Γ", "program": "dft", "known_error": "In our tests on six simple semiconductors and halides, the electrons' coupling lay within 20% of the value that follows from measurements in five (listed by Devreese, arXiv:cond-mat/0004497) and was half of it in CuCl (whose measured phonon we took from memory), and holes, edges of d or f bands and compounds of Pb, Bi or Po weren't tested."}, "notes": ["Spin–orbit coupling is left out. Where an edge is made of the levels of Ir or As or Te, other than s levels, it can change that carrier's mass severalfold, and the other values change with the mass.", "Masses are in electron masses, at the polar phonons' energy from each band edge, and α is the Fröhlich coupling. The model leaves out short-range forces, which can trap a carrier whatever its α.", "Here k is in the reciprocal vectors of the cell that is given."], "caution": "Some of these results are doubtful; see the notes after them.", "values": {"electron_frohlich_coupling": 0.278, "electron_polaron_binding_meV": 7.6, "electron_polaron_mass_m_e": 1.0, "hole_frohlich_coupling": 0.165, "hole_polaron_binding_meV": 4.5, "hole_polaron_mass_m_e": 0.34, "mean_longitudinal_polar_phonon_meV": 27}, "structure": {"cell": {"a": 6.204}, "sites": [["Ir", "4a", 0.0111, 0.0111, 0.0111], ["As", "4a", 0.6221, 0.6221, 0.6221], ["Te", "4a", 0.3784, 0.3784, 0.3784]], "relaxed_in": "r²SCAN", "starting_structure": "a calculated one from the Materials Project"}, "ground_state": {"method": "r²SCAN", "program": "dft", "energy_above_hull_meV_per_atom": 0, "magnetic_order": "none"}, "notes_on_the_results": {"notes": ["ε∞ is 17.07 and ε₀ is 21.6, and 1/ε∞ − 1/ε₀, as a mean over directions, is 0.0124. The longitudinal polar modes that screen most lie between 21 and 32 meV.", "Electrons, at Γ: the conductivity mass is 1.0, and α uses ⟨√m⟩² = 1.0. Summed over the polar modes, α is 0.28, and with a mean phonon of 27 meV the length √(ħ/2mω) is 11.8 Å. The polaron is bound by 7.6 meV, and its mass is 1.0.", "Holes, at a point near k = (0.38, 0, 0.35): the conductivity mass is 0.33, and α uses ⟨√m⟩² = 0.35. Summed over the polar modes, α is 0.17, and with a mean phonon of 27 meV the length √(ħ/2mω) is 19.8 Å. The polaron is bound by 4.5 meV, and its mass is 0.34. By direction and band, the masses run from about 0.21 to 0.67 or more, so one mass stands for them only roughly.", "With so narrow a calculated gap, ε∞ and a light band's mass can be far off, and the polarons' values with them.", "The remaining notes are on the crystal's structure and ground state.", "Without spin–orbit coupling, a narrow gap in r²SCAN of a compound of Sb, Te, Hg or Tl can be too wide as well as too narrow."]}, "run_times": {"this_property": ["r²SCAN DFPT Γ-point phonons, permittivity and Born charges with their ground state (12 atoms, 54 k-points, further k-points of its own for the field's response): 68 s on 4 vCPUs (AMD EPYC 9R45).", "r²SCAN single point with band energies, 2 runs (12 atoms, 54 k-points): 5 s (bands at 2 k-points) and 20 s (bands at 56 k-points) on 4 vCPUs (AMD EPYC).", "r²SCAN single point with band energies (12 atoms, 54 k-points, bands at 196 k-points): 16 s on 16 vCPUs (AMD EPYC).", "Together these used 10 vCPU-minutes."]}}